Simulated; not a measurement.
{"formula": "Ti3Co4As4", "space_group": "Pm", "property": "Bader charges", "method": {"name": "r²SCAN, with Bader's analysis of the density", "program": "our DFT code", "known_error": "In our tests on over 100 crystals, our DFT code's and VASP's mean charges of an element differed by 0.01 e in the median, and by about 0.3 e at most, in perchlorates, where our DFT code's match a calculation with all the electrons."}, "notes": ["Sites are numbered by element in the order of the structure's list, and are given only where an element's atoms differ by 0.05 e or more.", "A Bader charge is not an oxidation state: in a salt it's usually smaller, and in an alloy it also counts how the atoms share the space.", "Our own script averages the atoms' charges, and gives any maximum of the density on a bond between two like atoms of a non-metal or metalloid to those atoms.", "Electrons between the atoms, as in an electride, count as an atom's unless the density has a maximum there.", "The remaining notes are on the crystal's structure and ground state.", "r²SCAN puts the magnetic metals Cr, Fe and Co too low in energy beside many of their compounds, so one that has been made can seem unstable, most of all where that element is among its competing phases.", "r²SCAN can give a metal moments that are too large, or that the real one lacks, and can choose the wrong order."], "caution": "The crystal's structure or ground state is in some doubt; see the notes after the results.", "values": {"mean_charges_e": {"Ti": 1.43, "Co": -0.18, "As": -0.89}, "charges_of_unlike_sites_e": {"Ti1": 1.42, "Ti2": 1.41, "Ti3": 1.46, "Co1": -0.2, "Co2": -0.13, "Co3": -0.2, "Co4": -0.18, "As1": -0.79, "As2": -0.73, "As3": -0.92, "As4": -1.12}, "mean_basin_volumes_Å3": {"Ti": 10.1, "Co": 12.5, "As": 19.3}}, "structure": {"cell": {"a": 6.088, "b": 3.731, "c": 6.932, "beta": 90.67}, "sites": [["Ti", "1a", 0, 0, 0], ["Ti", "1a", 0.4902, 0, 0.8664], ["Ti", "1b", 0.5387, 0.5, 0.4869], ["Co", "1a", 0.3994, 0, 0.2397], ["Co", "1a", 0.8716, 0, 0.6308], ["Co", "1b", 0.1807, 0.5, 0.7421], ["Co", "1b", 0.6696, 0.5, 0.1235], ["As", "1a", 0.2393, 0, 0.5456], ["As", "1a", 0.7802, 0, 0.3093], ["As", "1b", 0.2822, 0.5, 0.0769], ["As", "1b", 0.7875, 0.5, 0.8035]], "relaxed_in": "r²SCAN", "starting_structure": "a calculated one from the Open Quantum Materials Database"}, "ground_state": {"method": "r²SCAN", "program": "our DFT code", "energy_above_hull_meV_per_atom": 134, "magnetic_order": "antiferromagnetic", "kind_of_order_is_decided_in_this_method": false}, "notes_on_the_results": {"notes": ["The remaining notes are on the crystal's structure and ground state.", "The magnetic order is undecided, since the lowest states are too close to rank with confidence."]}, "run_times": {"this_property": ["Our DFT code, r²SCAN single point with Bader charges (22 atoms, 280 k-points, spin-polarised): 3.5 min on 16 vCPUs (AMD EPYC)."]}}